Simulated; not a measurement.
{"formula": "NbF5", "space_group": "Pmc2_1", "property": "spin–orbit splittings at the band edges", "method": {"name": "r²SCAN with spin–orbit coupling", "program": "dft", "known_error": "In our tests on 11 semiconductors with no atom heavier than tellurium, r²SCAN's split-off energies were typically 5% under the measured ones (in Carrier and Wei, arXiv:cond-mat/0403409), while its gaps are usually too narrow, and its spin splittings have had only one test against measurement (Sakano et al., arXiv:1205.3005)."}, "notes": ["The bands, and so the gap, were made self-consistent with spin–orbit coupling, with no atom moved.", "Coordinates of k are in the reciprocal axes of the conventional cell.", "The remaining notes are on the crystal's structure and ground state.", "The gap of a halide in r²SCAN+rVV10 is typically 25 to 35% too narrow, by our tests."], "values": {"r²SCAN_gap_without_the_coupling_eV": 5.64, "r²SCAN_gap_with_the_coupling_eV": 5.64, "valence_top_at": "near k = (0.42, 0, 0)", "conduction_bottom_at": "Γ", "valence_spin_splitting_meV": 4, "valence_spin_splitting_coefficient_α_eV_Å": "under 0.05", "conduction_spin_splitting_meV": 0, "conduction_spin_splitting_coefficient_α_eV_Å": "under 0.05"}, "structure": {"cell": {"a": 5.75, "b": 7.323, "c": 9.276}, "sites": [["Nb", "2a", 0, 0.0622, 0], ["Nb", "2b", 0.5, 0.4002, 0.1064], ["F", "2a", 0, 0.0842, 0.6638], ["F", "2a", 0, 0.2871, 0.9076], ["F", "2b", 0.5, 0.3048, 0.9202], ["F", "2b", 0.5, 0.368, 0.3044], ["F", "4c", 0.242, 0.0512, 0.4086], ["F", "4c", 0.2449, 0.2002, 0.1252], ["F", "4c", 0.2646, 0.4322, 0.591]], "relaxed_in": "r²SCAN+rVV10", "starting_structure": "a guess, made by putting other elements into another crystal's structure, and relaxing or resizing it with learned potentials"}, "ground_state": {"method": "r²SCAN+rVV10", "program": "dft", "energy_above_hull_meV_per_atom": 28, "magnetic_order": "none"}, "notes_on_the_results": {"notes": ["Without the coupling, neither edge is a threefold level that lies clear of the other bands, so no split-off energy is given.", "Spins at the valence edge: the band's two branches lie 3.7 meV apart. The edge lies 0.091 Å⁻¹ from the zone-boundary point k = (0.5, 0, 0), where time reversal makes them meet, and 1.6 meV higher than the band there. Near that point they have no splitting that is linear in k, or one with a coefficient under 0.05 eV Å. The fit gives about 0.021, which is too small to be resolved here.", "Spins at the conduction edge: the band's two branches lie within 1 meV of each other. Near Γ they have no splitting that is linear in k, or one with a coefficient under 0.05 eV Å. The fit gives about 0.010, which is too small to be resolved here.", "The remaining notes are on the crystal's structure and ground state.", "The crystal's relaxation began in space group P2_1 with 24 atoms in the primitive cell, and ended within 0.03 Å of the higher symmetry of space group Pmc2_1.", "The crystal lies 28 meV per atom above another structure of this formula, one from the Materials Project in space group C2/m."]}, "run_times": {"this_property": ["r²SCAN single point (24 atoms, 24 k-points): 15 s on 4 vCPUs (AMD EPYC).", "r²SCAN single point (24 atoms, 96 k-points): 16 s on 16 vCPUs (AMD EPYC).", "r²SCAN single point with band energies, 2 runs (24 atoms, 24 k-points): 14 s (bands at 26 k-points) and 18 s (bands at 75 k-points) on 16 vCPUs (AMD EPYC).", "r²SCAN+SOC single point with band energies (24 atoms, 24 k-points, with a search for the band edges over many further k-points): 1.9 min on 16 vCPUs (AMD EPYC).", "Together these used 44 vCPU-minutes."]}}